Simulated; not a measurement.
{"formula": "K2SnTe3", "space_group": "Cmce", "property": "band gap under pressure", "method": {"name": "r²SCAN+rVV10, from cells of slightly less and more volume with the shape and atoms relaxed, at 0 K", "program": "dft", "known_error": "In our tests of r²SCAN on nine mostly stiff crystals without moments, the gap's dE/d ln V was on average 1.0 eV from the measured one and its dE/dP 7 meV per GPa, though a soft crystal's error per GPa can be many times that."}, "notes": ["The slopes leave out spin–orbit coupling, which can change them.", "The remaining notes are on the crystal's structure and ground state.", "The gap in r²SCAN+rVV10 is typically 20 to 30% too narrow, by our tests.", "With spin–orbit coupling a gap in r²SCAN+rVV10 is usually too narrow, so it needn't be nearer the real one than the gap without."], "caution": "Some of these results are doubtful; see the notes after them.", "structure": {"cell": {"a": 23.043, "b": 8.608, "c": 8.645}, "sites": [["K", "8d", 0.0775, 0, 0], ["K", "8d", 0.2338, 0, 0], ["Sn", "8d", 0.415, 0, 0], ["Te", "8f", 0, 0.1689, 0.3308], ["Te", "16g", 0.1506, 0.1877, 0.6875]], "relaxed_in": "r²SCAN+rVV10", "starting_structure": "a measured one from the Crystallography Open Database"}, "values": {"gap_slope_with_pressure_meV_per_GPa": -52.4, "gap_slope_with_log_volume_eV": 0.97, "least_direct_gap_slope_with_log_volume_eV": 0.61, "hydrostatic_bulk_modulus_GPa": 18.6}, "ground_state": {"method": "r²SCAN+rVV10", "program": "dft", "energy_above_hull_meV_per_atom": 0, "band_gap_eV": 1.2, "band_gap_with_spin_orbit_eV": 1.05, "magnetic_order": "none"}, "notes_on_the_results": {"notes": ["With 2% less and more volume (steps of 0.02 in ln V), and the shape and atoms relaxed, the pressure changes by +0.39 and −0.35 GPa, which is a bulk modulus of 18.6 GPa. Each 1% of volume changes a by 0.29%, b by 0.35% and c by 0.36%.", "The r²SCAN+rVV10 gap changes by −20 meV when squeezed and by +19 meV when stretched, so dE/d ln V is 0.97 eV and dE/dP is −52.4 meV per GPa.", "The least direct gap changes by −12 meV when squeezed and by +12 meV when stretched, so its dE/d ln V is 0.61 eV and its dE/dP is −32.6 meV per GPa.", "A slope of under 1 eV in the volume is within the method's error, so even its sign is unsure.", "The remaining notes are on the crystal's structure and ground state.", "An estimate puts this formula's other structure higher. It rests on a stored DFT result in the DFT code's r²SCAN, shifted by a fit to the scale of the DFT code's r²SCAN+rVV10. Only the shift depends on a structure that a learned potential relaxed.", "The ground state's band edges weren't searched for again with spin–orbit coupling, so its gap with that may be too wide."]}, "run_times": {"this_property": ["r²SCAN+rVV10 relaxation in a fixed cell, 6 runs (24 atoms, 75 k-points): from 16 s (1 step) to 80 s (5 steps) on 16 vCPUs, summing to 3.7 min.", "r²SCAN+rVV10 single point with band energies, 3 runs (24 atoms, 15 k-points, bands at 19 k-points): 13 to 18 s each on 16 vCPUs (AMD EPYC), summing to 45 s.", "Together these used 71 vCPU-minutes."]}}